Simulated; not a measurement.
{"formula": "Li2AgMnCl6", "space_group": "P1", "property": "relaxed structure and formation energy", "method": {"name": "r²SCAN+U (U = 1.7 eV on Mn)", "program": "dft", "known_error": "On oxides and halides with a U in our tests, it missed measured formation enthalpies by 0.03 eV per atom and volumes by 1% on average. Its competing phases and elements may have used any of our builds. Put on one zero, their energies agreed within 0.13 meV per atom in nine of ten, but about one magnetic run in fifty ended in another state."}, "notes": ["A learned potential took the relaxation's first steps, and DFT finished it. No distortion of lower symmetry was looked for, except any that an order of spins or orbitals brings, so the crystal may be unstable against one.", "The hull is built from a list of measured and predicted phases of these elements, in the same method. Most of those were relaxed by a learned potential and then loosely by DFT, which in a few left the potential's cell as it was.", "The energies of the metals with a U, and of O₂, F₂ and Cl₂, each have a shift that is fitted to measured formation enthalpies.", "The states at the Fermi level are averaged over about 0.1 eV.", "A label such as Li1 counts that element's sites, in the structure's order.", "The formation energy is relative to bcc Li, fcc Ag, Mn's fitted energy and Cl₂'s fitted energy.", "Our list of phases has no other structure of this formula, so none was compared.", "r²SCAN+U can choose the wrong magnetic order, or give one to a crystal that really has none."], "caution": "Some of these results are doubtful; see the notes after them.", "structure": {"cell": {"a": 6.356, "b": 6.502, "c": 6.849, "alpha": 64.18, "beta": 63.04, "gamma": 58.81}, "sites": [["Li", "1a", 0, 0, 0], ["Li", "1a", 0.4852, 0.4837, 0.5214], ["Ag", "1a", 0.1909, 0.1944, 0.4311], ["Mn", "1a", 0.6885, 0.6882, 0.9427], ["Cl", "1a", 0.0768, 0.7642, 0.7296], ["Cl", "1a", 0.298, 0.6197, 0.1956], ["Cl", "1a", 0.4249, 0.0804, 0.7082], ["Cl", "1a", 0.6004, 0.9194, 0.201], ["Cl", "1a", 0.7812, 0.4212, 0.713], ["Cl", "1a", 0.9076, 0.2923, 0.2087]], "relaxed_in": "r²SCAN+U (U = 1.7 eV on Mn)", "before_relaxation": {"source": "a calculated one from the Alexandria database", "space_group": "P1", "cell": {"a": 6.315, "b": 6.45, "c": 6.819, "alpha": 66.08, "beta": 64.77, "gamma": 62.55}, "sites": [["Li", "1a", 0, 0, 0], ["Li", "1a", 0.4771, 0.4486, 0.538], ["Ag", "1a", 0.1953, 0.1736, 0.4235], ["Mn", "1a", 0.673, 0.6655, 0.9646], ["Cl", "1a", 0.0358, 0.7465, 0.7462], ["Cl", "1a", 0.2965, 0.6069, 0.1984], ["Cl", "1a", 0.3905, 0.0722, 0.7303], ["Cl", "1a", 0.6192, 0.8743, 0.1994], ["Cl", "1a", 0.7393, 0.4323, 0.7474], ["Cl", "1a", 0.8768, 0.2657, 0.2396]]}}, "values": {"formation_energy_eV_per_atom": -1.452, "energy_above_hull_meV_per_atom": 22, "band_gap_eV": 0.0, "states_at_fermi_level_per_eV_per_atom": 0.15, "unenhanced_sommerfeld_coefficient_mJ_per_K2_per_mol_of_atoms": 0.34, "density_g_per_cm3": 3.11, "volume_Å3_per_atom": 20.82, "magnetic_order": "ferrimagnetic", "kind_of_order_is_decided_in_this_method": true, "net_moment_μB_per_formula_unit": 4.0, "dimensions_of_bonding": 3, "is_polar": true, "nearest_neighbours_Å": {"Mn–Cl": 2.42, "Li–Cl": 2.46, "Ag–Cl": 2.52}, "neighbours": {"Li1": "6 Cl at 2.46 to 2.69 Å [LiCl₆ octahedron, angles 81 to 100°]", "Li2": "6 Cl at 2.47 to 2.94 Å [LiCl₆ octahedron, uneven bonds, angles 75 to 102°]", "Ag": "6 Cl at 2.52 to 2.88 Å [AgCl₆ octahedron, uneven bonds, angles 83 to 96°]", "Mn": "6 Cl at 2.42 to 2.53 Å [MnCl₆ octahedron, angles 85 to 95°]", "Cl1, Cl2 and Cl5": "1 Mn at 2.42 to 2.51 Å, 2 Li at 2.46 to 2.67 Å and 1 Ag at 2.57 to 2.88 Å", "Cl3 and Cl6": "1 Mn at 2.52 to 2.53 Å, 2 Li at 2.52 to 2.69 Å and 1 Ag at 2.53 to 2.56 Å", "Cl4": "2 Li at 2.49 and 2.94 Å, 1 Mn at 2.50 Å and 1 Ag at 2.52 Å"}, "shortest_distances_of_other_pairs_Å": {"Li–Ag": 3.36, "Li–Mn": 3.42}, "lowest_mixture_of_other_formulas": [{"formula": "Li2MnCl4", "space_group": "Imma", "share_of_atoms": 0.467, "formation_energy_eV_per_atom": -1.883, "structure_is_from": "the Materials Project"}, {"formula": "Ag3Cl5", "space_group": "C2/m", "share_of_atoms": 0.267, "formation_energy_eV_per_atom": -0.569, "structure_is_by_analogy": true}, {"formula": "LiMnCl4", "space_group": "P-1", "share_of_atoms": 0.2, "formation_energy_eV_per_atom": -1.53, "structure_is_from": "Alexandria"}, {"formula": "LiCl", "space_group": "Fm-3m", "share_of_atoms": 0.067, "formation_energy_eV_per_atom": -2.059, "structure_is_from": "the Materials Project"}], "energy_above_that_mixture_meV_per_atom": 22}, "notes_on_the_results": {"notes": ["Through its 6 Cl, Li1 shares a face with 1 Ag, edges with 3 Mn, and corners with 6 Li (Li–Cl–Li 126 to 138°) and 3 Ag. Through its 6 Cl, Li2 shares a face with 1 Mn, edges with 3 Ag, and corners with 6 Li (Li–Cl–Li 126 to 138°) and 3 Mn. Through its 6 Cl, Ag shares a face with 1 Li, edges with 3 Li, and corners with 3 Li and 6 Mn. Through its 6 Cl, Mn shares a face with 1 Li, edges with 3 Li, and corners with 3 Li and 6 Ag.", "Occupations of the d shells' natural orbitals, out of 1 for each spin, with U = 1.7 eV on Mn: Mn, majority 1.00 × 3, 0.95, 0.91 and minority 0.13, 0.11, 0.04, 0.03 × 2.", "The electrons with a U may settle in several states, and this is the lowest that a search found in this cell.", "It has no gap, as the valence and conduction bands overlap, by at least 0.36 eV.", "The crystal comes out as a metal with its U, which suits insulators: a U favours moments, and an order of charges or orbitals that would open a gap can be missed."]}, "run_times": {"relaxation_and_ground_state": ["The learned potential PET-OMat, first guess at the structure, which DFT may not use (10 atoms): 7 s on 4 vCPUs (AMD EPYC).", "r²SCAN+U single point, 4 runs (10 atoms, spin-polarised): from 11 s (3×3×3 k-mesh, light settings) to 18 s (48 k-points) on 4 vCPUs (Intel Xeon), summing to 59 s.", "r²SCAN+U single point, 30 runs (spin-polarised): from 8 s (10 atoms, 90 k-points, light settings) to 1.7 min (20 atoms, 240 k-points) on 16 vCPUs, summing to 13 min.", "r²SCAN+U search for the lowest filling of the orbitals, 2 runs (10 atoms, 12 k-points, spin-polarised, light settings): 10 to 13 s each on 4 vCPUs (Intel Xeon).", "r²SCAN+U relaxation, 5 runs (spin-polarised): from 36 s (20 atoms, 96 k-points, 6 steps) to 86 s (20 atoms, 48 k-points, 11 steps) on 16 vCPUs, summing to 4.7 min.", "r²SCAN+U single point with band energies, 4 runs (10 atoms, 480 k-points, spin-polarised): from 49 s (bands at 14 k-points) to 89 s (bands at 89 k-points) on 16 vCPUs, summing to 4.3 min.", "Together these used 5.9 vCPU-hours."]}}